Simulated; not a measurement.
{"formula": "Ti4Ni4Si7", "space_group": "I4/mmm", "property": "orbital make-up of the electronic states", "method": {"name": "r²SCAN, with Löwdin's projections of the states", "program": "our DFT code", "known_error": "In our tests on 61 crystals, our DFT code and VASP agreed within 0.05 eV on a centre and 1 point on a share nine times in ten, but another choice of orbitals often changes a share by 10 to 60% of itself, and typically moves a centre by 0.1 eV, or by 0.3 for an early metal's d and 0.7 for a metal's p."}, "notes": ["Our DFT code projects the states on free atoms' orbitals, made orthogonal by Löwdin's method, and our own script averages over energy, so counts and shares are approximate.", "A shell's centre is the mean energy of the middle 80% of its filled states, over all its element's atoms, and its marks are the means around their 10% and 90% points. Its count includes its share of the bonds, so a formally empty shell has one too.", "Energies are from the Fermi level, and states are counted down to −12 eV, or −17 for Ti 3d and Si 3p. A shell may have gaps between its marks, so its centre is a mean and needn't be a level. Weight in a distant band can pull a mark far out, and the centre too.", "Densities of states are of both spins, and are converged to about 5%, except beside narrow peaks and in dips. Those at the Fermi level are averaged over about 0.1 eV, so beside a steep edge they take in its tail.", "The rest of the states lies in shells that aren't named, such as most elements' outer s, or in no orbital, as between the atoms. Most metals' empty p shells aren't projected on, so their neighbours' counts and shares take in part of that weight."], "structure": {"cell": {"a": 12.498, "c": 4.915}, "sites": [["Ti", "8h", 0.3654, 0.3654, 0], ["Ti", "8i", 0.1904, 0, 0], ["Ni", "16k", 0.1486, 0.6486, 0.25], ["Si", "4e", 0, 0, 0.2509], ["Si", "8h", 0.2052, 0.2052, 0], ["Si", "8i", 0.4066, 0, 0], ["Si", "8j", 0.2101, 0.5, 0]], "relaxed_in": "r²SCAN", "starting_structure": "a calculated one from the Materials Project"}, "values": {"filled_shells": {"Ti 3d": {"electrons_per_atom": 3.1, "centre_eV": -2.04, "lower_mark_eV": -5.7, "upper_mark_eV": -0.3}, "Ni 3d": {"electrons_per_atom": 8.9, "centre_eV": -3.04, "lower_mark_eV": -5.0, "upper_mark_eV": -1.3}, "Si 3p": {"electrons_per_atom": 3.0, "centre_eV": -4.37, "lower_mark_eV": -8.8, "upper_mark_eV": -1.4}}, "states_at_the_fermi_level_per_eV_per_atom": 0.51, "mean_states_per_eV_per_atom_in_ranges_from_the_fermi_level": {"−1.5 to 0 eV": 0.53, "−0.3 to 0 eV": 0.61, "0 to 0.3 eV": 0.43, "0 to 1.5 eV": 0.5}, "shares_at_the_fermi_level_percent": {"Ti 3d": 56, "Ni 3d": 23, "Si 3p": 15, "the rest": 6}, "states_at_the_fermi_level_per_eV_per_atom_of_its_element": {"Ti 3d": 1.05, "Ni 3d": 0.44, "Si 3p": 0.16}}, "ground_state": {"method": "r²SCAN", "program": "our DFT code", "energy_above_hull_meV_per_atom": 0, "magnetic_order": "none"}, "notes_on_the_results": {"notes": ["Within 1.5 eV of the Fermi level the density of states, per eV and atom and averaged over about 0.1 eV, is highest (0.81) at the upper end of that range. Within 1.5 eV of the Fermi level it is lowest (0.35) at −0.50 eV."]}, "run_times": {"this_property": ["Our DFT code, r²SCAN single point with density of states (30 atoms, 8×8×8 k-mesh, 14×14×14 k-mesh for the density of states): 2.1 min on 16 vCPUs (AMD EPYC)."]}}